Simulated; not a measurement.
{"formula": "In5Sn6", "space_group": "C2/m", "property": "Bader charges", "method": {"name": "r²SCAN, with Bader's analysis of the density", "program": "our DFT code", "known_error": "In our tests on over 100 crystals, our DFT code's and VASP's mean charges of an element differed by 0.01 e in the median, and by about 0.3 e at most, in perchlorates, where our DFT code's match a calculation with all the electrons."}, "notes": ["A Bader charge is not an oxidation state: in a salt it's usually smaller, and in an alloy it also counts how the atoms share the space.", "Our own script averages the atoms' charges, and gives any maximum of the density on a bond between two like atoms of a non-metal or metalloid to those atoms.", "Electrons between the atoms, as in an electride, count as an atom's unless the density has a maximum there.", "The values leave out spin–orbit coupling.", "The remaining notes are on the crystal's structure and ground state.", "r²SCAN puts grey tin, the reference for Sn, about 0.1 eV per atom too far below white tin, the metal (against the real difference in Mehl et al., arXiv:2010.07168). So a metal's formation energy can be about 0.1 eV too high for each Sn atom, as our fit to measured intermetallics also finds, with a wide scatter. That changes its energy above the hull only where elemental Sn is a competing phase."], "structure": {"cell": {"a": 6.512, "b": 11.473, "c": 8.499, "beta": 104.88}, "sites": [["In", "2a", 0, 0, 0], ["In", "4g", 0, 0.2834, 0], ["In", "4h", 0, 0.149, 0.5], ["Sn", "4i", 0.2963, 0, 0.7645], ["Sn", "8j", 0.1854, 0.3637, 0.7157]], "relaxed_in": "r²SCAN", "starting_structure": "a calculated one from the Alexandria database"}, "values": {"mean_charges_e": {"In": 0.14, "Sn": -0.12}, "mean_basin_volumes_Å3": {"In": 25.7, "Sn": 29.8}}, "ground_state": {"method": "r²SCAN", "program": "our DFT code", "energy_above_hull_meV_per_atom": 91, "magnetic_order": "none"}, "run_times": {"this_property": ["Our DFT code, r²SCAN single point with Bader charges (11 atoms, 320 k-points): 21 s on 16 vCPUs (AMD EPYC)."]}}